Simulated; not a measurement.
{"formula": "Mn3(AsO4)(OH)4", "space_group": "Pnma", "property": "a calculation that gave no result", "of": {"calculation": "magnetocrystalline anisotropy", "settings": {"functional": "r2SCAN", "self-consistent": false}}, "method": {"name": "magnetocrystalline anisotropy, for the crystal as relaxed in r²SCAN+U (U = 1.7 eV on Mn)", "program": "dft"}, "notes": ["The remaining notes are on the crystal's structure and ground state.", "In our tests on oxides of divalent Mn or Ni, the gap in r²SCAN with a U was mostly too narrow, by up to 1.8 eV.", "r²SCAN+U can choose the wrong magnetic order, or give one to a crystal that really has none."], "structure": {"cell": {"a": 9.513, "b": 13.084, "c": 5.371}, "sites": [["Mn", "4a", 0, 0, 0], ["Mn", "8d", 0.0228, 0.1305, 0.4849], ["H", "8d", 0.1762, 0.1357, 0.0505], ["H", "8d", 0.2003, 0.522, 0.6966], ["As", "4c", 0.3489, 0.25, 0.5247], ["O", "4c", 0.1707, 0.25, 0.5546], ["O", "4c", 0.3995, 0.25, 0.2206], ["O", "8d", 0.0901, 0.6441, 0.1708], ["O", "8d", 0.0991, 0.5053, 0.6883], ["O", "8d", 0.143, 0.0821, 0.1592]], "relaxed_in": "r²SCAN+U (U = 1.7 eV on Mn)", "starting_structure": "a measured one from the Crystallography Open Database"}, "ground_state": {"method": "r²SCAN+U", "program": "dft", "energy_above_hull_meV_per_atom": 0, "magnetic_order": "antiferromagnetic"}, "notes_on_the_results": {"notes": ["The anisotropy is not settled, since the spins' response to spin–orbit coupling comes out unstable. An unstable response may be the method's fault, or the calculated collinear order may be no minimum."]}, "run_times": {"this_calculation": ["r²SCAN single point with force-theorem magnetic anisotropy, stopped by an error, 3 runs (64 atoms, 20 k-points, spin-polarised): 3.1 to 3.7 min each on 16 vCPUs, summing to 10 min."]}}